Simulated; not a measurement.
{"formula": "CdPtGeO5", "space_group": "C2/c", "property": "point defect", "of": {"defect": "Ge vacancy"}, "method": {"name": "r²SCAN supercell at one k-point, searched from several starting structures in PBEsol, corrected for its size, and set against HSE06's band edges", "program": "VASP 6.6.1, with our DFT code for the band edges and the permittivity, and pydefect 0.10.1 for the correction"}, "notes": ["Charges from +2 to −4 were calculated, in a supercell of 80 atoms whose images lie 10.1 Å apart. There, at one mean-value k-point, away from Γ, VASP relaxed 37 defect structures with PBEsol, and then, with r²SCAN, the best at each charge that the defect held. A relaxation stops, often at its first step in the second functional, once it is predicted to gain under 4 meV more in the first or 8 meV in the second, and that gain is counted. One that runs out of steps may have up to 50 meV left. The size correction (after Kumagai and Oba) uses a static permittivity of 9.5 to 16.1 by axis.", "At a charge of −2 or above, the vacancy's holes can bond the anions around it in many ways. So further starting structures brought those anions together, or moved one towards the empty site. The most promising new structures, if any, were also relaxed in r²SCAN, and count where it finds them clearly lower. A still lower one isn't ruled out. This method has missed carriers that trap themselves on low-spin Co in its oxides, so it may miss one on Pt here, and a level near a band edge may in truth be deeper.", "The remaining notes are on the crystal's structure and ground state.", "The gap of an oxide of Zn, Cd, In or tetravalent Sn in r²SCAN is often half the real one."], "caution": "Some of these results are doubtful; see the notes after them.", "structure": {"cell": {"a": 6.69, "b": 8.858, "c": 7.206, "beta": 114.86}, "sites": [["Cd", "4e", 0, 0.3355, 0.25], ["Pt", "4a", 0, 0, 0], ["Ge", "4e", 0, 0.6848, 0.25], ["O", "4e", 0, 0.0933, 0.25], ["O", "8f", 0.1149, 0.2054, 0.6159], ["O", "8f", 0.1835, 0.4458, 0.9252]], "relaxed_in": "r²SCAN", "starting_structure": "a calculated one from the Alexandria database"}, "values": {"host_band_gap_eV": 2.36, "stable_charges": null, "transition_levels": [{"charges": "-3/-4", "above_valence_band_eV": null, "below_conduction_band_eV": null}], "formation_energy_with_fermi_level_at_valence_band_top_eV": {"-3": null, "-4": 7.7}, "formation_energy_with_fermi_level_in_mid_gap_eV": null, "growth_for_these_energies": {"chemical_potentials_from_elements_at_0_K_eV": {"Ge": -4.68}, "in_equilibrium_with": ["the phases into which the crystal would decompose, in its place", "solid GeO₂ from the Materials Project", "solid Cd₂Ge₃O₈ from Alexandria", "solid Cd₂Pt₃O₈ (structure by analogy)", "solid CdPt₃O₆ from the Materials Project"]}}, "ground_state": {"method": "r²SCAN", "program": "our DFT code", "energy_above_hull_meV_per_atom": 38, "magnetic_order": "none"}, "notes_on_the_results": {"notes": ["Aligned by the mean electrostatic potential, HSE06's valence-band top lies 0.92 eV below r²SCAN's, and its conduction-band bottom 0.48 eV above r²SCAN's, whose gap is 0.97 eV with the supercell's settings. These values leave out spin–orbit coupling, which widens the ground state's gap by 0.07 eV. Unless it is said below, a deep level stays put while those edges move, so its depth changes by that edge's shift.", "The level (−3/−4) isn't settled: at a charge of −3, the search for a trapped hole found only one that has at most a quarter of its orbital on any one atom, and whose depth this method can't give. Such a carrier can still be a small polaron that one atom shares with its neighbours. By r²SCAN or r²SCAN+rVV10, with the self-interaction taken out, most that we examined had over two thirds of their orbital on seven atoms. It isn't known whether the defect can turn positive. At a charge of −1 the hole has a wide orbital made of the band's own states, so that hole's energy is counted from the valence-band top, and moves with it from r²SCAN to HSE06.", "At a charge of −4, one Cd atom nearby moves 1.0 Å towards the site, and then has 6 O at 2.17 to 2.64 Å, while one other Cd atom moves 1.0 Å towards the site. At a charge of −2, its 4 nearest O (at first 1.77 Å away) move by up to 0.2 Å outwards and 0.4 Å inwards, and two O have formed a bond of 1.46 Å. At a charge of −1, with one unpaired electron, one Cd atom nearby moves 1.0 Å towards the site, and then has 7 O at 2.18 to 2.64 Å, while one other Cd atom moves 0.9 Å towards the site.", "At a charge of +2 it or the atoms near it can rearrange, but the best such structure that was found misses being stable by 0.61 eV where it comes nearest: its 4 nearest O (at first 1.77 Å away) move by up to 0.2 Å outwards and 0.4 Å inwards, and two O have formed a bond of 1.43 Å.", "By these energies the crystal can't form from O₂ at 1000 K and 1 bar (−1.10 eV for O), so, of the growths that its competing phases allow, the one that needs the least of that gas is taken, whether or not it is the best. These energies put the crystal 38 meV per atom above its competing phases of other formulas, so it is taken as level with them, which narrows the chemical potentials' range or fixes them.", "The following capture's numbers are only for information, and aren't settled, since the energy of one of its two charges isn't. At a charge of −1 the defect can capture an electron from the conduction-band bottom, which frees 1.58 eV. Its luminescence isn't settled, since with the atoms held the charge of −2 came out below its relaxed state, so these numbers are only for information. The relaxation is −0.60 eV within the cell, and −0.26 eV with the correction for its size, which would put the emission's peak at 1.84 eV.", "These further numbers aren't settled. A state at a charge of −3 isn't counted, since a carrier might trap itself more deeply. If it is counted, then by r²SCAN's own states, at +2, 0, −1, −2, −3 and −4, (0/−1) lies 0.75 eV inside the valence band, and the metastable (−3/−4) lies 0.94 eV above the valence-band top. A carrier in a wide orbital is counted from its band edge there, and moves with it from r²SCAN to HSE06. The energy of a hole in a wide orbital depends on the cell. At its one k-point, the perfect crystal's highest filled level lies 0.02 eV below the valence-band top. At a charge of −3 the search for a trapped hole found one that is bound by 1.35 eV, but only 25% of it lies on its leading atom. The distortion that traps the hole costs 0.38 eV, so that its light would peak at 0.64 eV.", "At a charge of −2 the search missed a lower structure, that of the next charge, so its energy and levels aren't settled. That charge may be the lowest in mid-gap, so the energy there isn't settled. Whether a charge more positive than −3 is stable isn't known, since that turns on an energy that this method can't give.", "These numbers aren't settled, and are only for information. The charges that came out stable are 0, −1, −2 and −4. With the Fermi level at the valence-band top, the formation energy came out at 4.58 eV at a charge of +2, 3.98 eV or less at 0, 4.14 eV at −1, 4.93 eV at −2 and 7.45 eV or less at −3. A bound isn't a run's energy, but that of the next charge with a weakly bound carrier added. Counted from the valence-band top, the runs put the level (−1/−2) at 0.79 eV and the level (−2/−4) at 1.38 eV. In mid-gap the formation energy came out at 2.56 eV.", "With the Fermi level less than 0.44 eV below the conduction-band bottom its energy is below zero, so it would form until it had pushed the Fermi level back.", "The size correction reaches 3.1 eV, so the energy at a charge of −4 is less sure. Only the nearest neighbours are listed, so longer bonds may be left out."], "on_the_method": {"known_error": "This sort of defect wasn't checked systematically, but donors' levels deeper than 0.1 eV were 0.4 eV from measured ones on average, and anion vacancies' 0.6 eV; formation energies were 0.5 eV off for Schottky and Frenkel pairs, nearly all in halides, and a like calculation of neutral oxygen vacancies was 0.8 eV off."}}, "run_times": {"this_property": ["Our DFT code, r²SCAN single point (16 atoms, 48 k-points): 11 s on 4 vCPUs (Intel Xeon).", "Our DFT code, HSE06 single point with band energies (16 atoms, 84 k-points, bands at 4 k-points): 83 s on 16 vCPUs (AMD EPYC).", "Our DFT code, r²SCAN single point with band energies (16 atoms, 120 k-points, bands at 4 k-points): 18 s on 4 vCPUs (Intel Xeon).", "Our DFT code, r²SCAN DFPT Γ-point phonons, permittivity and Born charges with their ground state (16 atoms, 144 k-points, further k-points of its own for the field's response): 2.0 min on 16 vCPUs (AMD EPYC).", "pydefect, finite-size charge corrections, 40 runs: 2 to 4 s each on 4 vCPUs, summing to 92 s.", "Its runs, timed or not, include those on the perfect crystal, and any on an element, but not those behind its hull of competing phases."]}}